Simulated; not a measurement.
{"formula": "Tb3Pd7P4", "space_group": "C2/m", "property": "optical response and colour of a metal", "method": {"name": "r²SCAN", "program": "our DFT code", "known_error": "In our tests on 21 metals, its reflectance near 633 nm missed the measured one by 4 percentage points in the median, but by 19 to 28 in copper, TiN and AuAl₂, and in an earlier test by 38 in VN."}, "notes": ["The spectrum is that of independent particles, without local fields or spin–orbit coupling. The free electrons' damping isn't calculated, but taken as 0.1 eV. The transitions between bands are smeared by 0.1 eV, and their lifetimes, which would smooth peaks and dips, are left out.", "A reflectance is a flat surface's at normal incidence, and the colour is that of its mirror reflection in daylight. They and ε are means over polarisations. The film is free-standing and has that mean ε, and the sunlight is AM1.5G. The sphere is far smaller than the wavelength, and a value for a range is a mean over photon energy.", "The 4f electrons of Tb are held in the core, so every transition from or to them is missing.", "The lowest plasmon is taken as the first energy at which ε₁ rises through zero with an ε₂ under 2, or under 5 if that zero is sharp. The strongest peak of energy loss can lie far higher. Over 8 eV ε₁ often grazes zero, so the plasmon can be many eV wide, and another zero could have counted. Its energy hasn't been tested against measurement.", "The remaining notes are on the crystal's structure and ground state.", "Tb is calculated as trivalent, with its 4f electrons held in the core, so their moment and levels are left out. Its PAW file is pslibrary's, regenerated with an added f projector that was set by agreement with VASP."], "structure": {"cell": {"a": 15.342, "b": 3.994, "c": 9.37, "beta": 125.7}, "sites": [["Tb", "2a", 0, 0, 0], ["Tb", "4i", 0.3197, 0, 0.3236], ["Pd", "2c", 0, 0, 0.5], ["Pd", "4i", 0.1671, 0, 0.4193], ["Pd", "4i", 0.3044, 0, 0.9698], ["Pd", "4i", 0.4906, 0, 0.7161], ["P", "4i", 0.1057, 0, 0.8193], ["P", "4i", 0.3412, 0, 0.7466]], "relaxed_in": "r²SCAN", "starting_structure": "a calculated one from the Materials Project"}, "values": {"unscreened_plasma_energy_of_free_electrons_eV": 2.61, "least_unscreened_plasma_energy_over_polarisations_eV": 2.19, "polarisation_of_plasmon_and_onset": "in the direction in which the crystal conducts best", "lowest_plasmon_eV": 15.99, "interband_onset_eV": null, "reflectance_percent": {"450 nm": 43, "550 nm": 42, "633 nm": 44, "650 nm": 44}, "permittivity_at_633_nm": {"ε1": 4.9, "ε2": 14}, "interband_ε2": {"0.5 eV": 45, "0.75 eV": 29, "1 eV": 24, "1.25 eV": 22, "1.5 eV": 18, "2 eV": 14, "3 eV": 12, "5 eV": 7.0}, "colour_CIELAB": {"L*": 71, "a*": 1, "b*": -1, "C*": 1}, "sunlight_absorbed_by_an_opaque_piece_percent": 51, "daylight_through_a_10_nm_film_percent": 31, "width_of_hyperbolic_range_eV": 0.0, "absorption_of_a_small_sphere_in_water_um2_per_um3": {"400 to 700 nm": 14, "700 to 1350 nm": 6.7}, "mean_interband_ε2_from_800_to_2500_nm": 26}, "ground_state": {"method": "r²SCAN", "program": "our DFT code", "energy_above_hull_meV_per_atom": 1, "magnetic_order_without_4f_moments": "none"}, "notes_on_the_results": {"notes": ["The free electrons' plasma energy is 2.61 eV (3.0 along b, 2.6 at 26° from a and 2.2 at 62° from c). The plasmon is given for light polarised in the direction in which the crystal conducts best. That polarisation's ε₁ first rises through zero at 0.74 eV, but with an ε₂ of 27 that is too damped to count as a plasmon. The lowest zero that is sharp, or has little loss, is the plasmon at 15.99 eV.", "For light polarised in the direction in which the crystal conducts best, the ε₂ of the transitions between bands is already over 1 at 0.3 eV, the lowest energy that is looked at, so no onset is given. A clear window, in which it stays under 1 just above the plasmon, is looked for only where the plasmon lies under 5 eV.", "The absorption of a small sphere of it in water has no strong, clear peak between 0.5 and 5 eV, but rises to 56 μm² per μm³ by 5 eV. The sphere's plasmon needs ε₁ near −3.5 and a small ε₂.", "From 4.16 eV to 4.76 eV, ε₁ is negative for one polarisation and positive for another, and that is the widest of several such stretches. But to count as hyperbolic it has to be larger in size than ε₂ in both, and no such range is 0.05 eV wide. Within that stretch it comes nearest at 4.52 eV, where ε is −0.74 + 8.3i perpendicular to the ab plane and 1.1 + 8.9i along a."]}, "run_times": {"this_property": ["Our DFT code, r²SCAN single point with independent-particle optics (14 atoms, 288 k-points, 120 empty bands): 24 min on 16 vCPUs (AMD EPYC)."]}}